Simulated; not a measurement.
{"formula": "BaOsF6", "space_group": "R-3", "property": "lattice thermal conductivity", "of": {"temperature_K": 300}, "method": {"name": "harmonic phonons by finite displacements in r²SCAN", "program": "Our DFT code for the forces and phonopy 4.13 for the interpolation, with our own scripts for the force constants and sums", "known_error": "In our tests of r²SCAN, 11 of 136 crystals with a measured structure had an imaginary mode, and in 7 crystals whose lowest mode was at 20i to 73i cm⁻¹, VASP's lay within 9 cm⁻¹ of it."}, "notes": ["Wavevectors q are in the reciprocal axes of the conventional cell.", "The values leave out spin–orbit coupling.", "The remaining notes are on the crystal's structure and ground state.", "With spin–orbit coupling a gap in r²SCAN is usually too narrow, so it needn't be nearer the real one than the gap without.", "The magnetic orders were compared without spin–orbit coupling, which is strong on Os, and can change which is lowest.", "r²SCAN can choose the wrong magnetic order, or give one to a crystal that really has none."], "caution": "Some of these results are doubtful; see the notes after them.", "values": {"conductivity_W_per_m_K": null}, "structure": {"cell": {"a": 7.445, "c": 7.173}, "sites": [["Ba", "3a", 0, 0, 0], ["Os", "3b", 0, 0, 0.5], ["F", "18f", 0.0706, 0.2363, 0.6621]], "relaxed_in": "r²SCAN", "starting_structure": "a calculated one from the Open Quantum Materials Database"}, "ground_state": {"method": "r²SCAN", "program": "our DFT code", "energy_above_hull_meV_per_atom": 0, "magnetic_order": "ferromagnetic", "kind_of_order_is_decided_in_this_method": false}, "notes_on_the_results": {"notes": ["No conductivity was calculated, since the Boltzmann equation needs every phonon to be real.", "There are imaginary modes at 4 of the 4 wavevectors that were calculated. The lowest calculated mode is 401i cm⁻¹ at q = (1/2, 0, 1/2). It has 100% of its kinetic energy on F. F moves furthest. So the crystal, as calculated, would distort at 0 K.", "In a magnet with a gap, an imaginary mode of over half the spectrum's highest frequency may mean that the electrons' calculated state is itself unstable, or nearly so, to another order of charges or orbitals. Its size may then be far off, and it needn't show that the real crystal distorts.", "The remaining notes are on the crystal's structure and ground state.", "The magnetic order is undecided, since the lowest states are too close to rank with confidence.", "Without a U, the gap in r²SCAN of a compound with moments on an open d shell can be several times too narrow.", "By the formula's charges, its Os has four 5d electrons, and in an octahedron spin–orbit coupling usually leaves such an ion with no moment (J = 0). So the real crystal may well have no moments on Os, and no order of them. In our tests K₂OsBr₆ and Ba₂YIrO₆ kept their moments even with the coupling, though both are really non-magnetic (Warzanowski et al., doi:10.1103/PhysRevB.108.125120, 2023; and Hammerath et al., arXiv:1707.06027, 2017)."]}, "run_times": {"this_property": ["Our DFT code, r²SCAN single point, 43 runs (spin-polarised): from 32 s (8 atoms, 576 k-points) to 1.7 min (16 atoms, 288 k-points) on 16 vCPUs (AMD EPYC), summing to 49 min.", "Our DFT code, PBEsol+U single point, 5 runs (8 atoms, spin-polarised): from 5 s (54 k-points, light settings) to 12 s (325 k-points) on 4 vCPUs (AMD EPYC), summing to 36 s.", "Our DFT code, PBEsol+U search for the lowest filling of the orbitals, 2 runs (8 atoms, 3×3×3 k-mesh, spin-polarised, light settings): 3 to 24 s each on 4 vCPUs (AMD EPYC).", "Our DFT code, PBEsol+U relaxation (8 atoms, 100 k-points, spin-polarised, 7 steps): 11 s on 4 vCPUs (AMD EPYC).", "Our DFT code, PBEsol+U single point with band energies, 2 runs (8 atoms, 325 k-points, spin-polarised): 14 s (bands at 45 k-points) and 19 s (bands at 110 k-points) on 4 vCPUs (AMD EPYC).", "Our DFT code, PBEsol+U DFPT permittivity and Born charges with their ground state (8 atoms, 250 k-points, further k-points of its own for the field's response, spin-polarised): 62 s on 16 vCPUs (AMD EPYC).", "phonopy, phonon spectrum and thermal properties from given force constants (8 atoms): 2 s on 4 vCPUs (AMD EPYC).", "phonopy, phonon density of states from given force constants (8 atoms): 2 s on 4 vCPUs (AMD EPYC).", "Together these used 14 vCPU-hours."]}}